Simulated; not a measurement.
{"formula": "LiTa3O8", "space_group": "C2/c", "property": "core-level shift in X-ray photoemission", "of": {"line": "O 1s", "reference": "IrO₂, in space group 136"}, "method": {"name": "r²SCAN without spin–orbit coupling, with a core electron taken out of one atom in a supercell of 48 atoms, and the valence electrons relaxed (ΔSCF). Our own script subtracts the reference crystal's result", "program": "VASP 6.6.1, with our DFT code and pydefect 0.10.1 for a charged supercell's images", "known_error": "In our tests on 16 lines of oxides with a gap, 11 shifts were 0.4 to 1.5 eV above the measured ones, by 1.1 on average, and the others, which were Ti's and those of the narrow-gap Bi₂O₂Se, were up to 0.8 below them."}, "notes": ["The hole leaves the supercell charged. The screening part includes a correction of +0.54 eV for its periodic images, with the electrons' permittivity of 4.5 to 5.0 that our DFT code gives in r²SCAN.", "Counted from the valence band's top, as the known error's measurements of such crystals are too, a shift tells as much of that top as of the atom's charge. Counted from the Fermi level, as most spectra are, the line would lie higher by up to that top's real distance from the conduction band. The top is r²SCAN's, whose error differs between kinds of state, so a small shift between two crystals with unlike tops may be the functional's.", "The sites of O are numbered as the structure lists them, and a value without a site is the mean over its atoms.", "A positive shift is a higher binding energy than the reference's. The initial-state part is from the level's depth in the ground state, and the screening part is positive where the hole is screened less well than in the reference. Satellites, vibrations and surfaces are left out.", "The level's depth is from the crystal's own cell, and the screening part from two runs of the supercell with the same settings, with the hole and without. There the hole's atom is a species of its own, and the others may have softer PAW files.", "The reference was calculated at its measured structure.", "The remaining notes are on the crystal's structure and ground state.", "In a wide-gap oxide of Ti, V, Nb, Ta, Mo or W, the gap in r²SCAN is typically 0 to 15% below the measured edge of absorption, by our tests."], "caution": "The crystal's structure or ground state is in some doubt; see the notes after the results.", "values": {"binding_energy_from_the_valence_band_top_eV": 527.91, "binding_energy_shift_eV": -2.09, "initial_state_part_eV": -3.59, "screening_part_eV": 1.5, "binding_energy_from_the_valence_band_top_by_site_eV": {"O1": 528.04, "O2": 527.74, "O3": 528.09, "O4": 527.76}, "binding_energy_shift_by_site_eV": {"O1": -1.96, "O2": -2.26, "O3": -1.91, "O4": -2.24}, "initial_state_part_by_site_eV": {"O1": -3.49, "O2": -3.73, "O3": -3.41, "O4": -3.75}, "screening_part_by_site_eV": {"O1": 1.53, "O2": 1.46, "O3": 1.5, "O4": 1.51}, "counted_from": "the valence band's top", "reference_counted_from": "the Fermi level"}, "structure": {"cell": {"a": 9.429, "b": 11.564, "c": 5.044, "beta": 90.94}, "sites": [["Li", "4e", 0, 0.1572, 0.25], ["Ta", "4e", 0, 0.6692, 0.25], ["Ta", "8f", 0.2406, 0.0868, 0.7463], ["O", "8f", 0.1167, 0.197, 0.6048], ["O", "8f", 0.1165, 0.3219, 0.0754], ["O", "8f", 0.1325, 0.4366, 0.5818], ["O", "8f", 0.1461, 0.0491, 0.064]], "relaxed_in": "r²SCAN", "starting_structure": "a calculated one from the Materials Project"}, "ground_state": {"method": "r²SCAN", "program": "our DFT code", "energy_above_hull_meV_per_atom": 0, "magnetic_order": "none"}, "notes_on_the_results": {"notes": ["The remaining notes are on the crystal's structure and ground state.", "Learned potentials relaxed some other structures of this formula and put them higher, and DFT didn't calculate them, so one may still be lower."]}, "run_times": {"this_property": ["Our DFT code, r²SCAN DFPT permittivity and Born charges with their ground state (24 atoms, 36 k-points, 288-point k-mesh for the field's response in a reduced basis): 3.0 min on 16 vCPUs (AMD EPYC).", "pydefect, image-charge correction: 1 s on 4 vCPUs (AMD EPYC).", "Its runs, timed or not, include those on its reference."]}}